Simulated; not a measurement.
{"series": "dissociative adsorption, as the cover of the other sites changes (reaction: AlCl₃(g) → AlCl₂* + Cl*; crystal: Si; face: (001)-2×1; at the two atoms of one dimer (bare Si and bare Si))", "what_changes": "the cover of the other sites", "about": "These values are gathered from the members' own records, and the series may have further members that aren't given here. A pair of members is compared in the methods that have both. The methods disagree on it if two put it in opposite orders, each by more than any stated margin, and it's otherwise too close to tell if one is within that margin. Signs are counted likewise. A percentage is null where the mean size is within the margin. Agreement between methods doesn't show that they're right.", "quantities": [{"quantity": "the barrier from the lowest earlier minimum on the surface to the saddle, in eV", "methods_and_checks": ["Plane-wave PAW DFT on slabs in VASP 6.6.1, with no zero-point terms. A learned potential proposed the structures, r²SCAN+rVV10 converged them, and any other method is a single point on those. This sort of step missed our check against measurements. Against 3 measured activation energies of hydrides' and HCl's sticking on Si(001) and Ge(001), with zero-point terms added and the lowest of our mechanisms for each, r²SCAN+rVV10 was off by 0.33 eV on average (98% of their mean size), and too low in each. On the same structures the error was 0.26 eV (77%) in HSE06-D3(BJ), 0.21 eV (62%) in rev-vdW-DF2, 0.19 eV (57%) in RPBE. An apparent activation energy of sticking is only a rough measure of the saddle's energy from the gas. These checks, and any counts of repeated searches, are from calculations in our DFT code, another code. On our DFT code's structures for 81 cases, VASP's barriers and energies differed from that code's by a mean 0.016 eV in r²SCAN+rVV10 (1.4% of their mean size), by 0.009 eV or less in HSE06-D3(BJ) and RPBE (under 1%), and by 0.031 eV in rev-vdW-DF2 (3%). In the 38 quickest of 64 cases that were repeated whole, r²SCAN+rVV10's values differed by a median 0.013 eV (1%). But three of those searches ended with another path or site, and had values up to fourfold, or 1.5 eV, apart. RPBE has no dispersion term, so can put a state that dispersion binds, as it does a large adsorbed molecule, far too high. The methods' agreement is therefore also counted without it. A value “on a cluster” is a hybrid's on the slab, corrected to the named method on a cluster that is cut from it, and so isn't independent of that hybrid's."], "members": [{"member": "Cl", "r²SCAN+rVV10": 0.13, "HSE06-D3(BJ)": 0.11, "rev-vdW-DF2": 0.1, "RPBE": 0.05, "ωB97M-V on a cluster": 0.1}, {"member": "H", "note": "Its own record lists a doubt. Its saddle is very loose, or another motion's.", "r²SCAN+rVV10": 0.19, "HSE06-D3(BJ)": 0.17, "rev-vdW-DF2": 0.16, "RPBE": 0.07, "ωB97M-V on a cluster": 0.17}], "agreement": {"margin": 0.03, "all methods but RPBE and ωB97M-V on a cluster": {"on_each_member's_sign": {"agree": 2, "disagree": 0}, "on_each_pair's_order": {"agree": 1, "disagree": 0}}, "all methods": {"on_each_member's_sign": {"agree": 2, "disagree": 0}, "on_each_pair's_order": {"agree": 0, "disagree": 0, "too_close_to_tell": 1}}, "HSE06-D3(BJ) against r²SCAN+rVV10": {"on_each_member's_sign": {"agree": 2, "disagree": 0}, "on_each_pair's_order": {"agree": 1, "disagree": 0}, "mean_difference": -0.02, "mean_absolute_difference_as_percent_of_the_mean_size": 12.5, "mean_absolute_difference_in_changes_between_members_as_percent_of_their_mean_size": 0.0}, "rev-vdW-DF2 against r²SCAN+rVV10": {"on_each_member's_sign": {"agree": 2, "disagree": 0}, "on_each_pair's_order": {"agree": 1, "disagree": 0}, "mean_difference": -0.03, "mean_absolute_difference_as_percent_of_the_mean_size": 18.8, "mean_absolute_difference_in_changes_between_members_as_percent_of_their_mean_size": 0.0}, "RPBE against r²SCAN+rVV10": {"on_each_member's_sign": {"agree": 2, "disagree": 0}, "on_each_pair's_order": {"agree": 0, "disagree": 0, "too_close_to_tell": 1}, "mean_difference": -0.1, "mean_absolute_difference_as_percent_of_the_mean_size": 62.5, "mean_absolute_difference_in_changes_between_members_as_percent_of_their_mean_size": 66.7}, "ωB97M-V on a cluster against r²SCAN+rVV10": {"on_each_member's_sign": {"agree": 2, "disagree": 0}, "on_each_pair's_order": {"agree": 1, "disagree": 0}, "mean_difference": -0.025, "mean_absolute_difference_as_percent_of_the_mean_size": 15.6, "mean_absolute_difference_in_changes_between_members_as_percent_of_their_mean_size": 16.7}}}, {"quantity": "the largest rise on the whole way from the reactants to the products, any desorption included, in eV", "methods_and_checks": ["Plane-wave PAW DFT on slabs in VASP 6.6.1, with no zero-point terms. A learned potential proposed the structures, r²SCAN+rVV10 converged them, and any other method is a single point on those. This sort of step missed our check against measurements. Against 3 measured activation energies of hydrides' and HCl's sticking on Si(001) and Ge(001), with zero-point terms added and the lowest of our mechanisms for each, r²SCAN+rVV10 was off by 0.33 eV on average (98% of their mean size), and too low in each. On the same structures the error was 0.26 eV (77%) in HSE06-D3(BJ), 0.21 eV (62%) in rev-vdW-DF2, 0.19 eV (57%) in RPBE. An apparent activation energy of sticking is only a rough measure of the saddle's energy from the gas. These checks, and any counts of repeated searches, are from calculations in our DFT code, another code. On our DFT code's structures for 81 cases, VASP's barriers and energies differed from that code's by a mean 0.016 eV in r²SCAN+rVV10 (1.4% of their mean size), by 0.009 eV or less in HSE06-D3(BJ) and RPBE (under 1%), and by 0.031 eV in rev-vdW-DF2 (3%). In the 38 quickest of 64 cases that were repeated whole, r²SCAN+rVV10's values differed by a median 0.013 eV (1%). But three of those searches ended with another path or site, and had values up to fourfold, or 1.5 eV, apart. RPBE has no dispersion term, so can put a state that dispersion binds, as it does a large adsorbed molecule, far too high. The methods' agreement is therefore also counted without it. A value “on a cluster” is a hybrid's on the slab, corrected to the named method on a cluster that is cut from it, and so isn't independent of that hybrid's."], "members": [{"member": "Cl", "r²SCAN+rVV10": 0.13, "HSE06-D3(BJ)": 0.11, "rev-vdW-DF2": 0.1, "RPBE": 0.05, "ωB97M-V on a cluster": 0.1}, {"member": "H", "note": "Its own record lists a doubt. Its saddle is very loose, or another motion's.", "r²SCAN+rVV10": 0.19, "HSE06-D3(BJ)": 0.17, "rev-vdW-DF2": 0.16, "RPBE": 0.07, "ωB97M-V on a cluster": 0.17}], "agreement": {"margin": 0.03, "all methods but RPBE and ωB97M-V on a cluster": {"on_each_member's_sign": {"agree": 2, "disagree": 0}, "on_each_pair's_order": {"agree": 1, "disagree": 0}}, "all methods": {"on_each_member's_sign": {"agree": 2, "disagree": 0}, "on_each_pair's_order": {"agree": 0, "disagree": 0, "too_close_to_tell": 1}}, "HSE06-D3(BJ) against r²SCAN+rVV10": {"on_each_member's_sign": {"agree": 2, "disagree": 0}, "on_each_pair's_order": {"agree": 1, "disagree": 0}, "mean_difference": -0.02, "mean_absolute_difference_as_percent_of_the_mean_size": 12.5, "mean_absolute_difference_in_changes_between_members_as_percent_of_their_mean_size": 0.0}, "rev-vdW-DF2 against r²SCAN+rVV10": {"on_each_member's_sign": {"agree": 2, "disagree": 0}, "on_each_pair's_order": {"agree": 1, "disagree": 0}, "mean_difference": -0.03, "mean_absolute_difference_as_percent_of_the_mean_size": 18.8, "mean_absolute_difference_in_changes_between_members_as_percent_of_their_mean_size": 0.0}, "RPBE against r²SCAN+rVV10": {"on_each_member's_sign": {"agree": 2, "disagree": 0}, "on_each_pair's_order": {"agree": 0, "disagree": 0, "too_close_to_tell": 1}, "mean_difference": -0.1, "mean_absolute_difference_as_percent_of_the_mean_size": 62.5, "mean_absolute_difference_in_changes_between_members_as_percent_of_their_mean_size": 66.7}, "ωB97M-V on a cluster against r²SCAN+rVV10": {"on_each_member's_sign": {"agree": 2, "disagree": 0}, "on_each_pair's_order": {"agree": 1, "disagree": 0}, "mean_difference": -0.025, "mean_absolute_difference_as_percent_of_the_mean_size": 15.6, "mean_absolute_difference_in_changes_between_members_as_percent_of_their_mean_size": 16.7}}}, {"quantity": "the saddle's energy from the gas, in eV", "methods_and_checks": ["Plane-wave PAW DFT on slabs in VASP 6.6.1, with no zero-point terms. A learned potential proposed the structures, r²SCAN+rVV10 converged them, and any other method is a single point on those. This sort of step missed our check against measurements. Against 3 measured activation energies of hydrides' and HCl's sticking on Si(001) and Ge(001), with zero-point terms added and the lowest of our mechanisms for each, r²SCAN+rVV10 was off by 0.33 eV on average (98% of their mean size), and too low in each. On the same structures the error was 0.26 eV (77%) in HSE06-D3(BJ), 0.21 eV (62%) in rev-vdW-DF2, 0.19 eV (57%) in RPBE. An apparent activation energy of sticking is only a rough measure of the saddle's energy from the gas. These checks, and any counts of repeated searches, are from calculations in our DFT code, another code. On our DFT code's structures for 81 cases, VASP's barriers and energies differed from that code's by a mean 0.016 eV in r²SCAN+rVV10 (1.4% of their mean size), by 0.009 eV or less in HSE06-D3(BJ) and RPBE (under 1%), and by 0.031 eV in rev-vdW-DF2 (3%). In the 38 quickest of 64 cases that were repeated whole, r²SCAN+rVV10's values differed by a median 0.013 eV (1%). But three of those searches ended with another path or site, and had values up to fourfold, or 1.5 eV, apart. RPBE has no dispersion term, so can put a state that dispersion binds, as it does a large adsorbed molecule, far too high. The methods' agreement is therefore also counted without it. A value “on a cluster” is a hybrid's on the slab, corrected to the named method on a cluster that is cut from it, and so isn't independent of that hybrid's."], "members": [{"member": "Cl", "r²SCAN+rVV10": -1.85, "HSE06-D3(BJ)": -2.04, "rev-vdW-DF2": -1.73, "RPBE": -0.77, "ωB97M-V on a cluster": -1.93}, {"member": "H", "note": "Its own record lists a doubt. Its saddle is very loose, or another motion's.", "r²SCAN+rVV10": -2.12, "HSE06-D3(BJ)": -2.33, "rev-vdW-DF2": -2.02, "RPBE": -1.39, "ωB97M-V on a cluster": -2.22}], "agreement": {"margin": 0.03, "all methods but RPBE and ωB97M-V on a cluster": {"on_each_member's_sign": {"agree": 2, "disagree": 0}, "on_each_pair's_order": {"agree": 1, "disagree": 0}}, "all methods": {"on_each_member's_sign": {"agree": 2, "disagree": 0}, "on_each_pair's_order": {"agree": 1, "disagree": 0}}, "HSE06-D3(BJ) against r²SCAN+rVV10": {"on_each_member's_sign": {"agree": 2, "disagree": 0}, "on_each_pair's_order": {"agree": 1, "disagree": 0}, "mean_difference": -0.2, "mean_absolute_difference_as_percent_of_the_mean_size": 10.1, "mean_absolute_difference_in_changes_between_members_as_percent_of_their_mean_size": 7.4}, "rev-vdW-DF2 against r²SCAN+rVV10": {"on_each_member's_sign": {"agree": 2, "disagree": 0}, "on_each_pair's_order": {"agree": 1, "disagree": 0}, "mean_difference": 0.11, "mean_absolute_difference_as_percent_of_the_mean_size": 5.5, "mean_absolute_difference_in_changes_between_members_as_percent_of_their_mean_size": 7.4}, "RPBE against r²SCAN+rVV10": {"on_each_member's_sign": {"agree": 2, "disagree": 0}, "on_each_pair's_order": {"agree": 1, "disagree": 0}, "mean_difference": 0.905, "mean_absolute_difference_as_percent_of_the_mean_size": 45.6, "mean_absolute_difference_in_changes_between_members_as_percent_of_their_mean_size": 129.6}, "ωB97M-V on a cluster against r²SCAN+rVV10": {"on_each_member's_sign": {"agree": 2, "disagree": 0}, "on_each_pair's_order": {"agree": 1, "disagree": 0}, "mean_difference": -0.09, "mean_absolute_difference_as_percent_of_the_mean_size": 4.5, "mean_absolute_difference_in_changes_between_members_as_percent_of_their_mean_size": 7.4}}}, {"quantity": "the adsorption energy, in eV", "methods_and_checks": ["Plane-wave PAW DFT on slabs in VASP 6.6.1, with no zero-point terms. A learned potential proposed the structures, r²SCAN+rVV10 converged them, and any other method is a single point on those. This sort of step missed our check against measurements. Against 3 measured activation energies of hydrides' and HCl's sticking on Si(001) and Ge(001), with zero-point terms added and the lowest of our mechanisms for each, r²SCAN+rVV10 was off by 0.33 eV on average (98% of their mean size), and too low in each. On the same structures the error was 0.26 eV (77%) in HSE06-D3(BJ), 0.21 eV (62%) in rev-vdW-DF2, 0.19 eV (57%) in RPBE. An apparent activation energy of sticking is only a rough measure of the saddle's energy from the gas. These checks, and any counts of repeated searches, are from calculations in our DFT code, another code. On our DFT code's structures for 81 cases, VASP's barriers and energies differed from that code's by a mean 0.016 eV in r²SCAN+rVV10 (1.4% of their mean size), by 0.009 eV or less in HSE06-D3(BJ) and RPBE (under 1%), and by 0.031 eV in rev-vdW-DF2 (3%). In the 38 quickest of 64 cases that were repeated whole, r²SCAN+rVV10's values differed by a median 0.013 eV (1%). But three of those searches ended with another path or site, and had values up to fourfold, or 1.5 eV, apart. RPBE has no dispersion term, so can put a state that dispersion binds, as it does a large adsorbed molecule, far too high. The methods' agreement is therefore also counted without it. A value “on a cluster” is a hybrid's on the slab, corrected to the named method on a cluster that is cut from it, and so isn't independent of that hybrid's."], "members": [{"member": "Cl", "r²SCAN+rVV10": -1.98, "HSE06-D3(BJ)": -2.15, "rev-vdW-DF2": -1.84, "RPBE": -0.82, "ωB97M-V on a cluster": -2.03}, {"member": "H", "note": "Its own record lists a doubt.", "r²SCAN+rVV10": -2.32, "HSE06-D3(BJ)": -2.5, "rev-vdW-DF2": -2.18, "RPBE": -1.46, "ωB97M-V on a cluster": -2.39}], "agreement": {"margin": 0.03, "all methods but RPBE and ωB97M-V on a cluster": {"on_each_member's_sign": {"agree": 2, "disagree": 0}, "on_each_pair's_order": {"agree": 1, "disagree": 0}}, "all methods": {"on_each_member's_sign": {"agree": 2, "disagree": 0}, "on_each_pair's_order": {"agree": 1, "disagree": 0}}, "HSE06-D3(BJ) against r²SCAN+rVV10": {"on_each_member's_sign": {"agree": 2, "disagree": 0}, "on_each_pair's_order": {"agree": 1, "disagree": 0}, "mean_difference": -0.175, "mean_absolute_difference_as_percent_of_the_mean_size": 8.1, "mean_absolute_difference_in_changes_between_members_as_percent_of_their_mean_size": 2.9}, "rev-vdW-DF2 against r²SCAN+rVV10": {"on_each_member's_sign": {"agree": 2, "disagree": 0}, "on_each_pair's_order": {"agree": 1, "disagree": 0}, "mean_difference": 0.14, "mean_absolute_difference_as_percent_of_the_mean_size": 6.5, "mean_absolute_difference_in_changes_between_members_as_percent_of_their_mean_size": 0.0}, "RPBE against r²SCAN+rVV10": {"on_each_member's_sign": {"agree": 2, "disagree": 0}, "on_each_pair's_order": {"agree": 1, "disagree": 0}, "mean_difference": 1.01, "mean_absolute_difference_as_percent_of_the_mean_size": 47.0, "mean_absolute_difference_in_changes_between_members_as_percent_of_their_mean_size": 88.2}, "ωB97M-V on a cluster against r²SCAN+rVV10": {"on_each_member's_sign": {"agree": 2, "disagree": 0}, "on_each_pair's_order": {"agree": 1, "disagree": 0}, "mean_difference": -0.06, "mean_absolute_difference_as_percent_of_the_mean_size": 2.8, "mean_absolute_difference_in_changes_between_members_as_percent_of_their_mean_size": 5.9}}}, {"quantity": "the reaction energy, in eV", "methods_and_checks": ["Plane-wave PAW DFT on slabs in VASP 6.6.1, with no zero-point terms. A learned potential proposed the structures, r²SCAN+rVV10 converged them, and any other method is a single point on those. This sort of step missed our check against measurements. Against 3 measured activation energies of hydrides' and HCl's sticking on Si(001) and Ge(001), with zero-point terms added and the lowest of our mechanisms for each, r²SCAN+rVV10 was off by 0.33 eV on average (98% of their mean size), and too low in each. On the same structures the error was 0.26 eV (77%) in HSE06-D3(BJ), 0.21 eV (62%) in rev-vdW-DF2, 0.19 eV (57%) in RPBE. An apparent activation energy of sticking is only a rough measure of the saddle's energy from the gas. These checks, and any counts of repeated searches, are from calculations in our DFT code, another code. On our DFT code's structures for 81 cases, VASP's barriers and energies differed from that code's by a mean 0.016 eV in r²SCAN+rVV10 (1.4% of their mean size), by 0.009 eV or less in HSE06-D3(BJ) and RPBE (under 1%), and by 0.031 eV in rev-vdW-DF2 (3%). In the 38 quickest of 64 cases that were repeated whole, r²SCAN+rVV10's values differed by a median 0.013 eV (1%). But three of those searches ended with another path or site, and had values up to fourfold, or 1.5 eV, apart. RPBE has no dispersion term, so can put a state that dispersion binds, as it does a large adsorbed molecule, far too high. The methods' agreement is therefore also counted without it. A value “on a cluster” is a hybrid's on the slab, corrected to the named method on a cluster that is cut from it, and so isn't independent of that hybrid's."], "members": [{"member": "Cl", "r²SCAN+rVV10": -1.97, "HSE06-D3(BJ)": -2.15, "rev-vdW-DF2": -1.84, "RPBE": -0.88, "ωB97M-V on a cluster": -2.03}, {"member": "H", "note": "Its own record lists a doubt.", "r²SCAN+rVV10": -2.14, "HSE06-D3(BJ)": -2.36, "rev-vdW-DF2": -2.04, "RPBE": -1.38, "ωB97M-V on a cluster": -2.24}], "agreement": {"margin": 0.03, "all methods but RPBE and ωB97M-V on a cluster": {"on_each_member's_sign": {"agree": 2, "disagree": 0}, "on_each_pair's_order": {"agree": 1, "disagree": 0}}, "all methods": {"on_each_member's_sign": {"agree": 2, "disagree": 0}, "on_each_pair's_order": {"agree": 1, "disagree": 0}}, "HSE06-D3(BJ) against r²SCAN+rVV10": {"on_each_member's_sign": {"agree": 2, "disagree": 0}, "on_each_pair's_order": {"agree": 1, "disagree": 0}, "mean_difference": -0.2, "mean_absolute_difference_as_percent_of_the_mean_size": 9.7, "mean_absolute_difference_in_changes_between_members_as_percent_of_their_mean_size": 23.5}, "rev-vdW-DF2 against r²SCAN+rVV10": {"on_each_member's_sign": {"agree": 2, "disagree": 0}, "on_each_pair's_order": {"agree": 1, "disagree": 0}, "mean_difference": 0.115, "mean_absolute_difference_as_percent_of_the_mean_size": 5.6, "mean_absolute_difference_in_changes_between_members_as_percent_of_their_mean_size": 17.6}, "RPBE against r²SCAN+rVV10": {"on_each_member's_sign": {"agree": 2, "disagree": 0}, "on_each_pair's_order": {"agree": 1, "disagree": 0}, "mean_difference": 0.925, "mean_absolute_difference_as_percent_of_the_mean_size": 45.0, "mean_absolute_difference_in_changes_between_members_as_percent_of_their_mean_size": 194.1}, "ωB97M-V on a cluster against r²SCAN+rVV10": {"on_each_member's_sign": {"agree": 2, "disagree": 0}, "on_each_pair's_order": {"agree": 1, "disagree": 0}, "mean_difference": -0.08, "mean_absolute_difference_as_percent_of_the_mean_size": 3.9, "mean_absolute_difference_in_changes_between_members_as_percent_of_their_mean_size": 23.5}}}]}